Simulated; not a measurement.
{"material": "amorphous Y₀.₆Ta₀.₄O₁.₉ on GaN", "family": "amorphous insulators on GaN and silicon carbide", "design": {"channel": "GaN", "host": "Y", "guest": "Ta", "share": 0.4, "nitrogen": 0}, "what": "one periodic stack of amorphous Y₀.₆Ta₀.₄O₁.₉ and GaN(0001), with two interfaces", "formula": "Ga120Ta14Y22H18N120O77", "method": "Quenched from the melt with the learned potential PET-MAD, and partly relaxed in r²SCAN with the channel's inner planes held. The barriers use this stack's line-up, HSE06 edges for the channel, and dielectric-dependent PBE0 edges for the vibrating glass. The channel is two mirrored halves, whose backs are capped with hydrogen and face each other across a gap.", "check_against_measurements": {"summary": "Barriers for holes were compared with 18 photoemission values from three groups, mostly of simple oxides on GaN. A change of insulator within one group's values was 0.63 eV off, against 1.03 eV for predicting no change, but among the metal oxides alone it was hardly better than predicting no change. Barriers for electrons failed the same check (1.6 eV off, no better than no change), and oxynitrides, the interface's own dipole and the other properties are unchecked.", "properties": {"barrier for holes": {"bar": "missed, with an error in a change of 0.63 eV, where 0.5 was allowed and predicting no change gives 1.03", "least_change_taken_as_resolved": "0.65 eV"}}, "failed": {"barrier for electrons": "an error in a change of 1.63 eV, against a bar of 0.50 and 1.60 for predicting no change"}}, "known_limit": "Against 12 measured cases on GaN and SiC, ten of this method's conduction edges were within about 0.8 eV, as often high as low. MgO's was about 3 eV too low, and that of an oxide of Al and Ti 1.5 eV too high. So a change in the barrier for electrons between insulators was no better than predicting none.", "caveats": ["By our own rule, a cell is partly crystallised if its cations' strongest Bragg peak is over half a perfect crystal's. Glassy ones have 0.15 to 0.4 of it, and some lie between.", "The hybrid's gaps of these glasses can miss those of real films by about 2 eV either way. Silica's is 9.9 eV against a measured 8.9 (Afanas'ev and Stesmans, 2000), and MgO's barriers on GaN are 2.3 eV for holes and 0.1 for electrons, against a measured 1.2 and 2.8 (Supardan and colleagues, 2019)."], "quench_ps": 14.1, "partly_crystallised": false, "strongest_bragg_peak_of_the_cations": 0.298, "barriers_ev": {"electrons": 1.699, "holes": 0.988}, "r2scan_gap_at_one_k_point_ev": 2.31, "largest_force_left_ev_angstrom": 0.129, "structure_from_learned_potential": {"lattice_angstrom": [[9.567, 5.524, 0.0], [-9.567, 5.524, 0.0], [0.0, 0.0, 45.215]], "sites_fractional": [["Ga", 0.0019, 0.5028, 0.6223], ["Ga", 0.1663, 0.84, 0.6211], ["Ga", 0.9925, 0.9971, 0.6191], ["Ga", 0.1728, 0.3422, 0.62], ["Ga", 0.3358, 0.6752, 0.6221], ["Ga", 0.3344, 0.1734, 0.6197], ["Ga", 0.5033, 0.5097, 0.6207], ["Ga", 0.6659, 0.845, 0.6195], ["Ga", 0.4969, 0.0105, 0.6216], ["Ga", 0.6673, 0.3364, 0.6195], ["Ga", 0.837, 0.6683, 0.6207], ["Ga", 0.8395, 0.1715, 0.6196], ["N", 0.1671, 0.6708, 0.608], ["N", 0.3317, 0.0063, 0.6058], ["N", 0.1646, 0.1699, 0.6072], ["N", 0.3374, 0.5098, 0.6063], ["N", 0.4967, 0.842, 0.6068], ["N", 0.5015, 0.3413, 0.6065], ["N", 0.6707, 0.6756, 0.6072], ["N", 0.8326, 0.0055, 0.6046], ["N", 0.6698, 0.17, 0.6069], ["N", 0.836, 0.5012, 0.6066], ["N", 0.9995, 0.8333, 0.6053], ["N", 0.0049, 0.3404, 0.6061], ["Ga", 0.1667, 0.667, 0.564], ["Ga", 0.333, 0.0003, 0.563], ["Ga", 0.1662, 0.1669, 0.5634], ["Ga", 0.3341, 0.5018, 0.5632], ["Ga", 0.4989, 0.8343, 0.5635], ["Ga", 0.5002, 0.3347, 0.5631], ["Ga", 0.6676, 0.668, 0.5636], ["Ga", 0.8332, 0.0008, 0.5623], ["Ga", 0.667, 0.1665, 0.5634], ["Ga", 0.8343, 0.5003, 0.5633], ["Ga", 0.0, 0.8329, 0.5628], ["Ga", 0.0009, 0.3349, 0.5631], ["N", 0.0, 0.5, 0.5489], ["N", 0.1667, 0.8333, 0.5489], ["N", 0.0, 0.0, 0.5489], ["N", 0.1667, 0.3333, 0.5489], ["N", 0.3333, 0.6667, 0.5489], ["N", 0.3333, 0.1667, 0.5489], ["N", 0.5, 0.5, 0.5489], ["N", 0.6667, 0.8333, 0.5489], ["N", 0.5, 0.0, 0.5489], ["N", 0.6667, 0.3333, 0.5489], ["N", 0.8333, 0.6667, 0.5489], ["N", 0.8333, 0.1667, 0.5489], ["Ga", 0.0, 0.5, 0.5057], ["Ga", 0.1667, 0.8333, 0.5057], ["Ga", 0.0, 0.0, 0.5057], ["Ga", 0.1667, 0.3333, 0.5057], ["Ga", 0.3333, 0.6667, 0.5057], ["Ga", 0.3333, 0.1667, 0.5057], ["Ga", 0.5, 0.5, 0.5057], ["Ga", 0.6667, 0.8333, 0.5057], ["Ga", 0.5, 0.0, 0.5057], ["Ga", 0.6667, 0.3333, 0.5057], ["Ga", 0.8333, 0.6667, 0.5057], ["Ga", 0.8333, 0.1667, 0.5057], ["N", 0.1667, 0.6667, 0.4915], ["N", 0.3333, 1.0, 0.4915], ["N", 0.1667, 0.1667, 0.4915], ["N", 0.3333, 0.5, 0.4915], ["N", 0.5, 0.8333, 0.4915], ["N", 0.5, 0.3333, 0.4915], ["N", 0.6667, 0.6667, 0.4915], ["N", 0.8333, 1.0, 0.4915], ["N", 0.6667, 0.1667, 0.4915], ["N", 0.8333, 0.5, 0.4915], ["N", 0.0, 0.8333, 0.4915], ["N", 1.0, 0.3333, 0.4915], ["Ga", 0.1667, 0.6667, 0.4482], ["Ga", 0.3333, 1.0, 0.4482], ["Ga", 0.1667, 0.1667, 0.4482], ["Ga", 0.3333, 0.5, 0.4482], ["Ga", 0.5, 0.8333, 0.4482], ["Ga", 0.5, 0.3333, 0.4482], ["Ga", 0.6667, 0.6667, 0.4482], ["Ga", 0.8333, 1.0, 0.4482], ["Ga", 0.6667, 0.1667, 0.4482], ["Ga", 0.8333, 0.5, 0.4482], ["Ga", 0.0, 0.8333, 0.4482], ["Ga", 1.0, 0.3333, 0.4482], ["N", 0.0, 0.5, 0.4341], ["N", 0.1667, 0.8333, 0.4341], ["N", 0.0, 0.0, 0.4341], ["N", 0.1667, 0.3333, 0.4341], ["N", 0.3333, 0.6667, 0.4341], ["N", 0.3333, 0.1667, 0.4341], ["N", 0.5, 0.5, 0.4341], ["N", 0.6667, 0.8333, 0.4341], ["N", 0.5, 0.0, 0.4341], ["N", 0.6667, 0.3333, 0.4341], ["N", 0.8333, 0.6667, 0.4341], ["N", 0.8333, 0.1667, 0.4341], ["Ga", 0.0, 0.5, 0.3908], ["Ga", 0.1667, 0.8333, 0.3908], ["Ga", 0.0, 0.0, 0.3908], ["Ga", 0.1667, 0.3333, 0.3908], ["Ga", 0.3333, 0.6667, 0.3908], ["Ga", 0.3333, 0.1667, 0.3908], ["Ga", 0.5, 0.5, 0.3908], ["Ga", 0.6667, 0.8333, 0.3908], ["Ga", 0.5, 0.0, 0.3908], ["Ga", 0.6667, 0.3333, 0.3908], ["Ga", 0.8333, 0.6667, 0.3908], ["Ga", 0.8333, 0.1667, 0.3908], ["N", 0.1667, 0.6667, 0.3766], ["N", 0.3333, 1.0, 0.3766], ["N", 0.1667, 0.1667, 0.3766], ["N", 0.3333, 0.5, 0.3766], ["N", 0.5, 0.8333, 0.3766], ["N", 0.5, 0.3333, 0.3766], ["N", 0.6667, 0.6667, 0.3766], ["N", 0.8333, 1.0, 0.3766], ["N", 0.6667, 0.1667, 0.3766], ["N", 0.8333, 0.5, 0.3766], ["N", 0.0, 0.8333, 0.3766], ["N", 1.0, 0.3333, 0.3766], ["H", 0.3333, 1.0, 0.3541], ["H", 0.1667, 0.1667, 0.3541], ["H", 0.3333, 0.5, 0.3541], ["H", 0.5, 0.8333, 0.3541], ["H", 0.6667, 0.6667, 0.3541], ["H", 0.6667, 0.1667, 0.3541], ["H", 0.8333, 0.5, 0.3541], ["H", 0.0, 0.8333, 0.3541], ["H", 1.0, 0.3333, 0.3541], ["Ga", 0.0045, 0.4966, 0.9971], ["Ga", 0.1618, 0.83, 0.0004], ["Ga", 0.9987, 0.9977, 0.0008], ["Ga", 0.1714, 0.3336, 0.0008], ["Ga", 0.3374, 0.6618, 0.9989], ["Ga", 0.3353, 0.1655, 0.008], ["Ga", 0.5043, 0.4994, 0.0028], ["Ga", 0.6691, 0.8347, 0.9959], ["Ga", 0.4995, 0.9995, 0.9979], ["Ga", 0.6707, 0.3348, 0.9999], ["Ga", 0.8347, 0.6655, 0.9991], ["Ga", 0.8319, 0.1664, 0.0024], ["N", 0.17, 0.6645, 0.0127], ["N", 0.3324, 0.9964, 0.0144], ["N", 0.1669, 0.1645, 0.0146], ["N", 0.3365, 0.4993, 0.0155], ["N", 0.5019, 0.8334, 0.0121], ["N", 0.503, 0.3315, 0.0157], ["N", 0.6698, 0.6703, 0.0136], ["N", 0.8323, 0.9981, 0.0142], ["N", 0.6633, 0.1649, 0.0144], ["N", 0.8398, 0.5002, 0.0134], ["N", 0.9984, 0.8326, 0.0148], ["N", 0.0036, 0.3319, 0.014], ["Ga", 0.167, 0.6654, 0.0565], ["Ga", 0.3336, 0.9975, 0.0581], ["Ga", 0.1649, 0.1664, 0.0585], ["Ga", 0.3337, 0.5007, 0.058], ["Ga", 0.5011, 0.8332, 0.0561], ["Ga", 0.5022, 0.3347, 0.0589], ["Ga", 0.6684, 0.6691, 0.0569], ["Ga", 0.8321, 0.9986, 0.0572], ["Ga", 0.6656, 0.1662, 0.0574], ["Ga", 0.8352, 0.5006, 0.0567], ["Ga", 0.9995, 0.8329, 0.0575], ["Ga", 0.0005, 0.3341, 0.0573], ["N", 0.0, 0.5, 0.0716], ["N", 0.1667, 0.8333, 0.0716], ["N", 0.0, 0.0, 0.0716], ["N", 0.1667, 0.3333, 0.0716], ["N", 0.3333, 0.6667, 0.0716], ["N", 0.3333, 0.1667, 0.0716], ["N", 0.5, 0.5, 0.0716], ["N", 0.6667, 0.8333, 0.0716], ["N", 0.5, 0.0, 0.0716], ["N", 0.6667, 0.3333, 0.0716], ["N", 0.8333, 0.6667, 0.0716], ["N", 0.8333, 0.1667, 0.0716], ["Ga", 0.0, 0.5, 0.1149], ["Ga", 0.1667, 0.8333, 0.1149], ["Ga", 0.0, 0.0, 0.1149], ["Ga", 0.1667, 0.3333, 0.1149], ["Ga", 0.3333, 0.6667, 0.1149], ["Ga", 0.3333, 0.1667, 0.1149], ["Ga", 0.5, 0.5, 0.1149], ["Ga", 0.6667, 0.8333, 0.1149], ["Ga", 0.5, 0.0, 0.1149], ["Ga", 0.6667, 0.3333, 0.1149], ["Ga", 0.8333, 0.6667, 0.1149], ["Ga", 0.8333, 0.1667, 0.1149], ["N", 0.1667, 0.6667, 0.129], ["N", 0.3333, 1.0, 0.129], ["N", 0.1667, 0.1667, 0.129], ["N", 0.3333, 0.5, 0.129], ["N", 0.5, 0.8333, 0.129], ["N", 0.5, 0.3333, 0.129], ["N", 0.6667, 0.6667, 0.129], ["N", 0.8333, 1.0, 0.129], ["N", 0.6667, 0.1667, 0.129], ["N", 0.8333, 0.5, 0.129], ["N", 0.0, 0.8333, 0.129], ["N", 1.0, 0.3333, 0.129], ["Ga", 0.1667, 0.6667, 0.1723], ["Ga", 0.3333, 1.0, 0.1723], ["Ga", 0.1667, 0.1667, 0.1723], ["Ga", 0.3333, 0.5, 0.1723], ["Ga", 0.5, 0.8333, 0.1723], ["Ga", 0.5, 0.3333, 0.1723], ["Ga", 0.6667, 0.6667, 0.1723], ["Ga", 0.8333, 1.0, 0.1723], ["Ga", 0.6667, 0.1667, 0.1723], ["Ga", 0.8333, 0.5, 0.1723], ["Ga", 0.0, 0.8333, 0.1723], ["Ga", 1.0, 0.3333, 0.1723], ["N", 0.0, 0.5, 0.1865], ["N", 0.1667, 0.8333, 0.1865], ["N", 0.0, 0.0, 0.1865], ["N", 0.1667, 0.3333, 0.1865], ["N", 0.3333, 0.6667, 0.1865], ["N", 0.3333, 0.1667, 0.1865], ["N", 0.5, 0.5, 0.1865], ["N", 0.6667, 0.8333, 0.1865], ["N", 0.5, 0.0, 0.1865], ["N", 0.6667, 0.3333, 0.1865], ["N", 0.8333, 0.6667, 0.1865], ["N", 0.8333, 0.1667, 0.1865], ["Ga", 0.0, 0.5, 0.2298], ["Ga", 0.1667, 0.8333, 0.2298], ["Ga", 0.0, 0.0, 0.2298], ["Ga", 0.1667, 0.3333, 0.2298], ["Ga", 0.3333, 0.6667, 0.2298], ["Ga", 0.3333, 0.1667, 0.2298], ["Ga", 0.5, 0.5, 0.2298], ["Ga", 0.6667, 0.8333, 0.2298], ["Ga", 0.5, 0.0, 0.2298], ["Ga", 0.6667, 0.3333, 0.2298], ["Ga", 0.8333, 0.6667, 0.2298], ["Ga", 0.8333, 0.1667, 0.2298], ["N", 0.1667, 0.6667, 0.2439], ["N", 0.3333, 1.0, 0.2439], ["N", 0.1667, 0.1667, 0.2439], ["N", 0.3333, 0.5, 0.2439], ["N", 0.5, 0.8333, 0.2439], ["N", 0.5, 0.3333, 0.2439], ["N", 0.6667, 0.6667, 0.2439], ["N", 0.8333, 1.0, 0.2439], ["N", 0.6667, 0.1667, 0.2439], ["N", 0.8333, 0.5, 0.2439], ["N", 0.0, 0.8333, 0.2439], ["N", 1.0, 0.3333, 0.2439], ["H", 0.3333, 1.0, 0.2665], ["H", 0.1667, 0.1667, 0.2665], ["H", 0.3333, 0.5, 0.2665], ["H", 0.5, 0.8333, 0.2665], ["H", 0.6667, 0.6667, 0.2665], ["H", 0.6667, 0.1667, 0.2665], ["H", 0.8333, 0.5, 0.2665], ["H", 0.0, 0.8333, 0.2665], ["H", 1.0, 0.3333, 0.2665], ["O", 0.1229, 0.0576, 0.8538], ["O", 0.7299, 0.5579, 0.7939], ["O", 0.3304, 0.1537, 0.7192], ["O", 0.3727, 0.8438, 0.723], ["O", 0.8186, 0.1629, 0.9617], ["O", 0.1327, 0.6364, 0.9065], ["Y", 0.2828, 0.6387, 0.8714], ["O", 0.8466, 0.8743, 0.8291], ["O", 0.6634, 0.8737, 0.6594], ["O", 0.1417, 0.8752, 0.7202], ["O", 0.8549, 0.915, 0.9096], ["O", 0.2727, 0.9916, 0.8088], ["Y", 0.0474, 0.949, 0.8053], ["O", 0.0739, 0.222, 0.714], ["O", 0.9935, 0.6101, 0.7261], ["Ta", 0.2613, 0.2703, 0.7457], ["Y", 0.5481, 0.9262, 0.6914], ["O", 0.348, 0.8157, 0.7832], ["Ta", 0.0407, 0.443, 0.9164], ["Ta", 0.9612, 0.7744, 0.7405], ["O", 0.5916, 0.1411, 0.7111], ["O", 0.1855, 0.5127, 0.7084], ["O", 0.4053, 0.3251, 0.7729], ["Y", 0.6774, 0.5055, 0.9289], ["O", 0.84, 0.6578, 0.8985], ["Ta", 0.4949, 0.215, 0.6872], ["O", 0.8844, 0.3238, 0.7127], ["Y", 0.4945, 0.0328, 0.8202], ["Y", 0.1396, 0.0154, 0.6852], ["O", 0.3508, 0.6421, 0.9575], ["O", 0.0301, 0.4748, 0.9572], ["O", 0.8477, 0.3514, 0.9095], ["O", 0.4034, 0.135, 0.8575], ["Y", 0.8101, 0.2891, 0.8613], ["O", 0.4754, 0.0016, 0.9574], ["Y", 0.0386, 0.4355, 0.75], ["O", 0.8595, 0.5016, 0.8408], ["O", 0.5926, 0.4857, 0.8546], ["Y", 0.8085, 0.6738, 0.8528], ["O", 0.3142, 0.3449, 0.8489], ["O", 0.939, 0.9099, 0.7135], ["O", 0.3393, 0.1848, 0.6612], ["Y", 0.9132, 0.0475, 0.7454], ["O", 0.6523, 0.8075, 0.8684], ["Ta", 0.8815, 0.0665, 0.9359], ["O", 0.2669, 0.5848, 0.8255], ["Y", 0.2999, 0.8193, 0.9338], ["O", 0.6351, 0.9298, 0.8053], ["Y", 0.5181, 0.8115, 0.7623], ["O", 0.6871, 0.8648, 0.9549], ["Ta", 0.4611, 0.3244, 0.8725], ["O", 0.0151, 0.2276, 0.9156], ["O", 0.0452, 0.4107, 0.8707], ["O", 0.5862, 0.3791, 0.7097], ["Y", 0.5981, 0.507, 0.7519], ["O", 0.8331, 0.6654, 0.959], ["O", 0.9926, 0.513, 0.7898], ["Ta", 0.3793, 0.5561, 0.6894], ["O", 0.5424, 0.0792, 0.7698], ["O", 0.3453, 0.6913, 0.6644], ["Y", 0.1683, 0.7161, 0.811], ["O", 0.6945, 0.9923, 0.7332], ["O", 0.5067, 0.6187, 0.7752], ["O", 0.6497, 0.3259, 0.6603], ["O", 0.687, 0.2596, 0.8167], ["O", 0.7144, 0.0346, 0.9123], ["Y", 0.8114, 0.4842, 0.6937], ["Ta", 0.3625, 0.4825, 0.9384], ["O", 0.9598, 0.9588, 0.6581], ["O", 0.9032, 0.1445, 0.8455], ["O", 0.4952, 0.5383, 0.6614], ["O", 0.9925, 0.0103, 0.9598], ["O", 0.1965, 0.379, 0.7678], ["O", 0.6655, 0.34, 0.9599], ["O", 0.198, 0.919, 0.9007], ["Ta", 0.2201, 0.9575, 0.86], ["O", 0.0787, 0.7975, 0.7746], ["Ta", 0.6277, 0.8209, 0.9108], ["O", 0.6412, 0.0566, 0.8561], ["Ta", 0.7023, 0.1816, 0.7472], ["O", 0.0016, 0.4892, 0.6644], ["O", 0.555, 0.6276, 0.9169], ["Y", 0.3053, 0.9607, 0.7562], ["O", 0.8932, 0.1952, 0.6596], ["Y", 0.1055, 0.243, 0.8697], ["O", 0.7778, 0.6443, 0.7228], ["O", 0.4843, 0.0416, 0.6618], ["Ta", 0.7391, 0.9625, 0.8402], ["Ta", 0.8011, 0.4413, 0.8014], ["O", 0.5263, 0.7068, 0.7099], ["O", 0.2203, 0.3464, 0.9614], ["Y", 0.1817, 0.7158, 0.6947], ["Y", 0.983, 0.8225, 0.9286], ["O", 0.4497, 0.7998, 0.9037], ["O", 0.2424, 0.4739, 0.9062], ["O", 0.6, 0.303, 0.8961], ["O", 0.8823, 0.8545, 0.7676], ["O", 0.3725, 0.4248, 0.7184], ["O", 0.1656, 0.8524, 0.6614], ["O", 0.7363, 0.3647, 0.7578], ["O", 0.5084, 0.4833, 0.9628], ["O", 0.0516, 0.7978, 0.8405], ["Y", 0.3523, 0.4688, 0.8057], ["Y", 0.7673, 0.7799, 0.6826], ["O", 0.1271, 0.0975, 0.7643], ["O", 0.8737, 0.2135, 0.7652], ["O", 0.3946, 0.3552, 0.909], ["O", 0.1945, 0.3809, 0.6612], ["Y", 0.6451, 0.1781, 0.9309], ["Ta", 0.0243, 0.3283, 0.6844], ["O", 0.1454, 0.8286, 0.9605], ["O", 0.3107, 0.8413, 0.8509], ["O", 0.8257, 0.6421, 0.6612]]}, "structure_after_r2scan": {"lattice_angstrom": [[9.567, 5.524, 0.0], [-9.567, 5.524, 0.0], [0.0, 0.0, 45.215]], "sites_fractional": [["Ga", 0.0005, 0.499, 0.6224], ["Ga", 0.1653, 0.8362, 0.6212], ["Ga", 0.9908, 0.9934, 0.6193], ["Ga", 0.1717, 0.3392, 0.6199], ["Ga", 0.3344, 0.6717, 0.6222], ["Ga", 0.3329, 0.1696, 0.6197], ["Ga", 0.5017, 0.5058, 0.6205], ["Ga", 0.6647, 0.8416, 0.6196], ["Ga", 0.4958, 0.0066, 0.6214], ["Ga", 0.6655, 0.333, 0.6196], ["Ga", 0.8361, 0.6644, 0.6208], ["Ga", 0.8386, 0.1687, 0.6194], ["N", 0.1659, 0.6673, 0.608], ["N", 0.3307, 0.003, 0.6058], ["N", 0.1634, 0.1669, 0.6073], ["N", 0.3363, 0.507, 0.6062], ["N", 0.4955, 0.8385, 0.6068], ["N", 0.4999, 0.3378, 0.6064], ["N", 0.6697, 0.6723, 0.6072], ["N", 0.8314, 0.0024, 0.6046], ["N", 0.6688, 0.1672, 0.6068], ["N", 0.8346, 0.4973, 0.6066], ["N", 0.9988, 0.8302, 0.6053], ["N", 0.0043, 0.3378, 0.606], ["Ga", 0.1665, 0.6666, 0.5641], ["Ga", 0.3328, 0.9999, 0.5631], ["Ga", 0.166, 0.1666, 0.5635], ["Ga", 0.3339, 0.5016, 0.5632], ["Ga", 0.4988, 0.834, 0.5635], ["Ga", 0.5, 0.3342, 0.5631], ["Ga", 0.6677, 0.6677, 0.5637], ["Ga", 0.8331, 0.0003, 0.5624], ["Ga", 0.6668, 0.1661, 0.5634], ["Ga", 0.8343, 0.4999, 0.5634], ["Ga", 0.0, 0.8325, 0.563], ["Ga", 0.0007, 0.3346, 0.5631], ["N", 0.0, 0.5, 0.5489], ["N", 0.1667, 0.8333, 0.5489], ["N", 0.0, 0.0, 0.5489], ["N", 0.1667, 0.3333, 0.5489], ["N", 0.3333, 0.6667, 0.5489], ["N", 0.3333, 0.1667, 0.5489], ["N", 0.5, 0.5, 0.5489], ["N", 0.6667, 0.8333, 0.5489], ["N", 0.5, 0.0, 0.5489], ["N", 0.6667, 0.3333, 0.5489], ["N", 0.8333, 0.6667, 0.5489], ["N", 0.8333, 0.1667, 0.5489], ["Ga", 0.0, 0.5, 0.5057], ["Ga", 0.1667, 0.8333, 0.5057], ["Ga", 0.0, 0.0, 0.5057], ["Ga", 0.1667, 0.3333, 0.5057], ["Ga", 0.3333, 0.6667, 0.5057], ["Ga", 0.3333, 0.1667, 0.5057], ["Ga", 0.5, 0.5, 0.5057], ["Ga", 0.6667, 0.8333, 0.5057], ["Ga", 0.5, 0.0, 0.5057], ["Ga", 0.6667, 0.3333, 0.5057], ["Ga", 0.8333, 0.6667, 0.5057], ["Ga", 0.8333, 0.1667, 0.5057], ["N", 0.1667, 0.6667, 0.4915], ["N", 0.3333, 1.0, 0.4915], ["N", 0.1667, 0.1667, 0.4915], ["N", 0.3333, 0.5, 0.4915], ["N", 0.5, 0.8333, 0.4915], ["N", 0.5, 0.3333, 0.4915], ["N", 0.6667, 0.6667, 0.4915], ["N", 0.8333, 1.0, 0.4915], ["N", 0.6667, 0.1667, 0.4915], ["N", 0.8333, 0.5, 0.4915], ["N", 0.0, 0.8333, 0.4915], ["N", 1.0, 0.3333, 0.4915], ["Ga", 0.1667, 0.6667, 0.4482], ["Ga", 0.3333, 1.0, 0.4482], ["Ga", 0.1667, 0.1667, 0.4482], ["Ga", 0.3333, 0.5, 0.4482], ["Ga", 0.5, 0.8333, 0.4482], ["Ga", 0.5, 0.3333, 0.4482], ["Ga", 0.6667, 0.6667, 0.4482], ["Ga", 0.8333, 1.0, 0.4482], ["Ga", 0.6667, 0.1667, 0.4482], ["Ga", 0.8333, 0.5, 0.4482], ["Ga", 0.0, 0.8333, 0.4482], ["Ga", 1.0, 0.3333, 0.4482], ["N", 0.0, 0.5, 0.4341], ["N", 0.1667, 0.8333, 0.4341], ["N", 0.0, 0.0, 0.4341], ["N", 0.1667, 0.3333, 0.4341], ["N", 0.3333, 0.6667, 0.4341], ["N", 0.3333, 0.1667, 0.4341], ["N", 0.5, 0.5, 0.4341], ["N", 0.6667, 0.8333, 0.4341], ["N", 0.5, 0.0, 0.4341], ["N", 0.6667, 0.3333, 0.4341], ["N", 0.8333, 0.6667, 0.4341], ["N", 0.8333, 0.1667, 0.4341], ["Ga", 0.0, 0.5, 0.3908], ["Ga", 0.1667, 0.8333, 0.3908], ["Ga", 0.0, 0.0, 0.3908], ["Ga", 0.1667, 0.3333, 0.3908], ["Ga", 0.3333, 0.6667, 0.3908], ["Ga", 0.3333, 0.1667, 0.3908], ["Ga", 0.5, 0.5, 0.3908], ["Ga", 0.6667, 0.8333, 0.3908], ["Ga", 0.5, 0.0, 0.3908], ["Ga", 0.6667, 0.3333, 0.3908], ["Ga", 0.8333, 0.6667, 0.3908], ["Ga", 0.8333, 0.1667, 0.3908], ["N", 0.1667, 0.6667, 0.3766], ["N", 0.3333, 1.0, 0.3766], ["N", 0.1667, 0.1667, 0.3766], ["N", 0.3333, 0.5, 0.3766], ["N", 0.5, 0.8333, 0.3766], ["N", 0.5, 0.3333, 0.3766], ["N", 0.6667, 0.6667, 0.3766], ["N", 0.8333, 1.0, 0.3766], ["N", 0.6667, 0.1667, 0.3766], ["N", 0.8333, 0.5, 0.3766], ["N", 0.0, 0.8333, 0.3766], ["N", 1.0, 0.3333, 0.3766], ["H", 0.3333, 1.0, 0.3541], ["H", 0.1667, 0.1667, 0.3541], ["H", 0.3333, 0.5, 0.3541], ["H", 0.5, 0.8333, 0.3541], ["H", 0.6667, 0.6667, 0.3541], ["H", 0.6667, 0.1667, 0.3541], ["H", 0.8333, 0.5, 0.3541], ["H", 0.0, 0.8333, 0.3541], ["H", 1.0, 0.3333, 0.3541], ["Ga", 0.0034, 0.4953, 0.9971], ["Ga", 0.1601, 0.8283, 0.0001], ["Ga", 0.9973, 0.9963, 0.0008], ["Ga", 0.1703, 0.3325, 0.0007], ["Ga", 0.3362, 0.6607, 0.9988], ["Ga", 0.3343, 0.1651, 0.0074], ["Ga", 0.5029, 0.4985, 0.0028], ["Ga", 0.6679, 0.8339, 0.996], ["Ga", 0.4975, 0.998, 0.9977], ["Ga", 0.669, 0.3332, 0.9996], ["Ga", 0.8327, 0.6636, 0.9989], ["Ga", 0.831, 0.1651, 0.0021], ["N", 0.1689, 0.6633, 0.0128], ["N", 0.3308, 0.9956, 0.0142], ["N", 0.1657, 0.1633, 0.0146], ["N", 0.3351, 0.4982, 0.0155], ["N", 0.5008, 0.8323, 0.0122], ["N", 0.5021, 0.3307, 0.0157], ["N", 0.6685, 0.6695, 0.0137], ["N", 0.8312, 0.997, 0.0143], ["N", 0.6622, 0.1635, 0.0142], ["N", 0.8384, 0.4985, 0.0132], ["N", 0.9968, 0.831, 0.0147], ["N", 0.0025, 0.3307, 0.0141], ["Ga", 0.1669, 0.6653, 0.0564], ["Ga", 0.3334, 0.9974, 0.0579], ["Ga", 0.1648, 0.1663, 0.0583], ["Ga", 0.3335, 0.5006, 0.0579], ["Ga", 0.5008, 0.8331, 0.056], ["Ga", 0.502, 0.3344, 0.0587], ["Ga", 0.6682, 0.6691, 0.0568], ["Ga", 0.8319, 0.9986, 0.0571], ["Ga", 0.6653, 0.166, 0.0571], ["Ga", 0.835, 0.5004, 0.0565], ["Ga", 0.9991, 0.8326, 0.0574], ["Ga", 0.0003, 0.3338, 0.0572], ["N", 0.0, 0.5, 0.0716], ["N", 0.1667, 0.8333, 0.0716], ["N", 0.0, 0.0, 0.0716], ["N", 0.1667, 0.3333, 0.0716], ["N", 0.3333, 0.6667, 0.0716], ["N", 0.3333, 0.1667, 0.0716], ["N", 0.5, 0.5, 0.0716], ["N", 0.6667, 0.8333, 0.0716], ["N", 0.5, 0.0, 0.0716], ["N", 0.6667, 0.3333, 0.0716], ["N", 0.8333, 0.6667, 0.0716], ["N", 0.8333, 0.1667, 0.0716], ["Ga", 0.0, 0.5, 0.1149], ["Ga", 0.1667, 0.8333, 0.1149], ["Ga", 0.0, 0.0, 0.1149], ["Ga", 0.1667, 0.3333, 0.1149], ["Ga", 0.3333, 0.6667, 0.1149], ["Ga", 0.3333, 0.1667, 0.1149], ["Ga", 0.5, 0.5, 0.1149], ["Ga", 0.6667, 0.8333, 0.1149], ["Ga", 0.5, 0.0, 0.1149], ["Ga", 0.6667, 0.3333, 0.1149], ["Ga", 0.8333, 0.6667, 0.1149], ["Ga", 0.8333, 0.1667, 0.1149], ["N", 0.1667, 0.6667, 0.129], ["N", 0.3333, 1.0, 0.129], ["N", 0.1667, 0.1667, 0.129], ["N", 0.3333, 0.5, 0.129], ["N", 0.5, 0.8333, 0.129], ["N", 0.5, 0.3333, 0.129], ["N", 0.6667, 0.6667, 0.129], ["N", 0.8333, 1.0, 0.129], ["N", 0.6667, 0.1667, 0.129], ["N", 0.8333, 0.5, 0.129], ["N", 0.0, 0.8333, 0.129], ["N", 1.0, 0.3333, 0.129], ["Ga", 0.1667, 0.6667, 0.1723], ["Ga", 0.3333, 1.0, 0.1723], ["Ga", 0.1667, 0.1667, 0.1723], ["Ga", 0.3333, 0.5, 0.1723], ["Ga", 0.5, 0.8333, 0.1723], ["Ga", 0.5, 0.3333, 0.1723], ["Ga", 0.6667, 0.6667, 0.1723], ["Ga", 0.8333, 1.0, 0.1723], ["Ga", 0.6667, 0.1667, 0.1723], ["Ga", 0.8333, 0.5, 0.1723], ["Ga", 0.0, 0.8333, 0.1723], ["Ga", 1.0, 0.3333, 0.1723], ["N", 0.0, 0.5, 0.1865], ["N", 0.1667, 0.8333, 0.1865], ["N", 0.0, 0.0, 0.1865], ["N", 0.1667, 0.3333, 0.1865], ["N", 0.3333, 0.6667, 0.1865], ["N", 0.3333, 0.1667, 0.1865], ["N", 0.5, 0.5, 0.1865], ["N", 0.6667, 0.8333, 0.1865], ["N", 0.5, 0.0, 0.1865], ["N", 0.6667, 0.3333, 0.1865], ["N", 0.8333, 0.6667, 0.1865], ["N", 0.8333, 0.1667, 0.1865], ["Ga", 0.0, 0.5, 0.2298], ["Ga", 0.1667, 0.8333, 0.2298], ["Ga", 0.0, 0.0, 0.2298], ["Ga", 0.1667, 0.3333, 0.2298], ["Ga", 0.3333, 0.6667, 0.2298], ["Ga", 0.3333, 0.1667, 0.2298], ["Ga", 0.5, 0.5, 0.2298], ["Ga", 0.6667, 0.8333, 0.2298], ["Ga", 0.5, 0.0, 0.2298], ["Ga", 0.6667, 0.3333, 0.2298], ["Ga", 0.8333, 0.6667, 0.2298], ["Ga", 0.8333, 0.1667, 0.2298], ["N", 0.1667, 0.6667, 0.2439], ["N", 0.3333, 1.0, 0.2439], ["N", 0.1667, 0.1667, 0.2439], ["N", 0.3333, 0.5, 0.2439], ["N", 0.5, 0.8333, 0.2439], ["N", 0.5, 0.3333, 0.2439], ["N", 0.6667, 0.6667, 0.2439], ["N", 0.8333, 1.0, 0.2439], ["N", 0.6667, 0.1667, 0.2439], ["N", 0.8333, 0.5, 0.2439], ["N", 0.0, 0.8333, 0.2439], ["N", 1.0, 0.3333, 0.2439], ["H", 0.3333, 1.0, 0.2665], ["H", 0.1667, 0.1667, 0.2665], ["H", 0.3333, 0.5, 0.2665], ["H", 0.5, 0.8333, 0.2665], ["H", 0.6667, 0.6667, 0.2665], ["H", 0.6667, 0.1667, 0.2665], ["H", 0.8333, 0.5, 0.2665], ["H", 0.0, 0.8333, 0.2665], ["H", 1.0, 0.3333, 0.2665], ["O", 0.1139, 0.0481, 0.8536], ["O", 0.7195, 0.5446, 0.7916], ["O", 0.326, 0.142, 0.7189], ["O", 0.3667, 0.8309, 0.7239], ["O", 0.8157, 0.1581, 0.9617], ["O", 0.1305, 0.6299, 0.9065], ["Y", 0.2808, 0.6316, 0.8712], ["O", 0.8395, 0.8656, 0.8292], ["O", 0.6591, 0.864, 0.6595], ["O", 0.1368, 0.8634, 0.7204], ["O", 0.8514, 0.9098, 0.9096], ["O", 0.265, 0.9847, 0.8094], ["Y", 0.0389, 0.9374, 0.8049], ["O", 0.071, 0.2089, 0.7132], ["O", 0.9885, 0.5983, 0.7264], ["Ta", 0.2543, 0.2578, 0.7452], ["Y", 0.5402, 0.9124, 0.6914], ["O", 0.3441, 0.8127, 0.7848], ["Ta", 0.0375, 0.4364, 0.9165], ["Ta", 0.956, 0.7619, 0.7403], ["O", 0.5895, 0.1306, 0.7105], ["O", 0.1803, 0.5009, 0.7085], ["O", 0.4003, 0.3158, 0.7721], ["Y", 0.6712, 0.4986, 0.9286], ["O", 0.834, 0.65, 0.8986], ["Ta", 0.491, 0.2045, 0.6872], ["O", 0.8814, 0.3119, 0.7122], ["Y", 0.4869, 0.0229, 0.82], ["Y", 0.1352, 0.0048, 0.6854], ["O", 0.3482, 0.638, 0.9577], ["O", 0.0275, 0.4704, 0.9574], ["O", 0.8446, 0.3456, 0.9097], ["O", 0.3956, 0.1267, 0.8577], ["Y", 0.8027, 0.284, 0.8611], ["O", 0.4713, 0.9974, 0.9573], ["Y", 0.028, 0.4216, 0.7507], ["O", 0.8511, 0.4942, 0.8402], ["O", 0.5871, 0.4783, 0.8544], ["Y", 0.8037, 0.666, 0.8528], ["O", 0.3079, 0.3353, 0.8494], ["O", 0.9343, 0.8965, 0.7132], ["O", 0.3354, 0.1748, 0.6611], ["Y", 0.907, 0.0332, 0.7446], ["O", 0.6464, 0.8034, 0.8684], ["Ta", 0.8787, 0.0612, 0.9359], ["O", 0.2619, 0.5745, 0.8256], ["Y", 0.2953, 0.8184, 0.9327], ["O", 0.6303, 0.9227, 0.8049], ["Y", 0.5085, 0.8028, 0.7623], ["O", 0.6853, 0.8632, 0.9551], ["Ta", 0.4566, 0.3174, 0.8725], ["O", 0.0123, 0.2226, 0.9156], ["O", 0.0394, 0.4032, 0.8709], ["O", 0.5827, 0.367, 0.7101], ["Y", 0.586, 0.5037, 0.7505], ["O", 0.8271, 0.6594, 0.9589], ["O", 0.9863, 0.5004, 0.7905], ["Ta", 0.3736, 0.5442, 0.689], ["O", 0.5365, 0.07, 0.7693], ["O", 0.3424, 0.6842, 0.6647], ["Y", 0.1604, 0.7034, 0.8113], ["O", 0.6871, 0.9777, 0.7329], ["O", 0.4929, 0.6083, 0.7749], ["O", 0.6454, 0.3178, 0.6602], ["O", 0.6776, 0.251, 0.8164], ["O", 0.7124, 0.0311, 0.9123], ["Y", 0.8069, 0.4732, 0.6939], ["Ta", 0.3606, 0.4803, 0.9384], ["O", 0.9561, 0.9496, 0.658], ["O", 0.8975, 0.1388, 0.8446], ["O", 0.4915, 0.5294, 0.6611], ["O", 0.9892, 0.0052, 0.9599], ["O", 0.187, 0.3632, 0.7676], ["O", 0.6596, 0.3337, 0.9597], ["O", 0.1913, 0.9127, 0.9006], ["Ta", 0.2125, 0.9494, 0.8595], ["O", 0.0722, 0.7856, 0.7748], ["Ta", 0.6243, 0.8179, 0.9107], ["O", 0.6352, 0.0493, 0.8559], ["Ta", 0.6976, 0.167, 0.7468], ["O", 0.9999, 0.4827, 0.6644], ["O", 0.5514, 0.6254, 0.9174], ["Y", 0.2979, 0.952, 0.7566], ["O", 0.8932, 0.1892, 0.659], ["Y", 0.098, 0.2349, 0.8692], ["O", 0.7729, 0.6322, 0.7223], ["O", 0.4811, 0.0317, 0.6616], ["Ta", 0.7338, 0.9566, 0.8398], ["Ta", 0.7925, 0.4312, 0.8007], ["O", 0.5222, 0.6934, 0.7098], ["O", 0.2179, 0.343, 0.9614], ["Y", 0.176, 0.7041, 0.695], ["Y", 0.9774, 0.8143, 0.9283], ["O", 0.446, 0.7962, 0.9039], ["O", 0.2393, 0.4676, 0.9063], ["O", 0.5978, 0.2948, 0.8952], ["O", 0.8746, 0.8414, 0.7672], ["O", 0.3676, 0.4134, 0.718], ["O", 0.1622, 0.8429, 0.6616], ["O", 0.7433, 0.3529, 0.7574], ["O", 0.5056, 0.4797, 0.963], ["O", 0.0446, 0.7884, 0.8402], ["Y", 0.3437, 0.4558, 0.8054], ["Y", 0.7622, 0.7689, 0.6825], ["O", 0.1227, 0.082, 0.7632], ["O", 0.8692, 0.1968, 0.7647], ["O", 0.3986, 0.3545, 0.9095], ["O", 0.1942, 0.3753, 0.6611], ["Y", 0.6413, 0.1728, 0.9306], ["Ta", 0.0225, 0.3195, 0.6847], ["O", 0.1412, 0.823, 0.9604], ["O", 0.3019, 0.8311, 0.8511], ["O", 0.8217, 0.6329, 0.6611]]}, "definitions": "The barrier for holes is the channel's valence edge less the insulator's, and that for electrons is the insulator's conduction edge less the channel's. By our own rule, the glass's valence edge passes over one filled level for every 20 anions, which in oxides usually puts it 0.2 to 0.7 eV under the highest, and with nitrogen can put it further. Its conduction edge passes over up to as many empty levels that are spread over fewer than ten atoms.", "run_times": ["r²SCAN and HSE06 on the channel's crystal (4 atoms): 11 s on 16 vCPUs (Intel Xeon).", "melt, quench and vibrations of the glass with PET-MAD, 6 runs (99 atoms): 1,949 to 2,070 s each on 4 vCPUs (AMD EPYC).", "r²SCAN relaxation of the glass in the DFT code, 6 runs (99 atoms): 254 to 506 s each on 16 vCPUs (AMD EPYC).", "levels of the glass in the DFT code, once with HSE06 and twice with dielectric-dependent PBE0, 6 runs (99 atoms): 186 to 446 s each on 16 vCPUs (AMD EPYC, Intel Xeon).", "melt and quench of the insulator on the channel with PET-MAD, 10 runs (281 atoms): 1,383 to 4,446 s each on 16 vCPUs (AMD EPYC).", "r²SCAN relaxation of the stack in the DFT code, 10 runs (371 atoms): 373 to 1,500 s each on 16 vCPUs (AMD EPYC, Intel Xeon)."]}